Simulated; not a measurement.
{"formula": "C23H14O3", "space_group": "P-1", "property": "band gap", "method": {"name": "HSE06, without phonons or spin–orbit coupling, but for the values that name the coupling", "program": "dft", "known_error": ""}, "notes": ["HSE06's band edges were sought on its k-mesh, at points where the ground state's bands lie at or near their edges, and where its own levels pointed to a narrower gap. So a place that symmetry doesn't fix is usually taken from those bands, and is only rough.", "Coordinates of k are in the reciprocal axes of the conventional cell."], "values": {"band_gap_eV": 3.22, "gap_type": "indirect", "valence_top_at": "zone-boundary point k = (0.5, 0.5, 0)", "conduction_bottom_at": "zone-boundary point k = (0.5, 0, 0)", "least_direct_gap_eV": 3.26, "least_direct_gap_at": "near k = (0.33, 0.33, 0)", "band_gap_with_spin_orbit_eV": 3.22}, "structure": {"cell": {"a": 9.208, "b": 9.585, "c": 10.153, "alpha": 63.21, "beta": 81.57, "gamma": 84.43}, "sites": [["C", "2i", 0.0222, 0.1184, 0.1858], ["C", "2i", 0.0665, 0.1257, 0.6189], ["C", "2i", 0.0636, 0.847, 0.4453], ["C", "2i", 0.0876, 0.99, 0.7479], ["C", "2i", 0.0933, 0.6186, 0.2066], ["C", "2i", 0.1137, 0.4914, 0.1741], ["C", "2i", 0.1534, 0.0908, 0.2493], ["C", "2i", 0.1729, 0.955, 0.3804], ["C", "2i", 0.1891, 0.7419, 0.1366], ["C", "2i", 0.2271, 0.4898, 0.0663], ["C", "2i", 0.2568, 0.3512, 0.0399], ["C", "2i", 0.2757, 0.4801, 0.755], ["C", "2i", 0.2736, 0.2004, 0.1801], ["C", "2i", 0.2898, 0.3511, 0.9057], ["C", "2i", 0.3041, 0.7389, 0.032], ["C", "2i", 0.3207, 0.4105, 0.65], ["C", "2i", 0.3216, 0.6153, 0.9948], ["C", "2i", 0.3253, 0.481, 0.4965], ["C", "2i", 0.3407, 0.2079, 0.8889], ["C", "2i", 0.3694, 0.2549, 0.7275], ["C", "2i", 0.386, 0.3938, 0.422], ["C", "2i", 0.4329, 0.1686, 0.6537], ["C", "2i", 0.442, 0.2409, 0.4993], ["H", "2i", 0.0041, 0.6206, 0.2885], ["H", "2i", 0.0057, 0.2239, 0.0849], ["H", "2i", 0.0399, 0.3949, 0.2292], ["H", "2i", 0.0807, 0.7425, 0.5464], ["H", "2i", 0.1522, 0.2101, 0.5667], ["H", "2i", 0.1891, 0.9682, 0.797], ["H", "2i", 0.1752, 0.8404, 0.1631], ["H", "2i", 0.2739, 0.9357, 0.4299], ["H", "2i", 0.2866, 0.6012, 0.4367], ["H", "2i", 0.3791, 0.8344, 0.9792], ["H", "2i", 0.3923, 0.4453, 0.3019], ["H", "2i", 0.411, 0.6143, 0.9129], ["H", "2i", 0.4743, 0.0496, 0.7142], ["H", "2i", 0.4908, 0.1788, 0.4363], ["O", "2i", 0.2342, 0.6154, 0.7207], ["O", "2i", 0.3542, 0.077, 0.9894], ["O", "2i", 0.3887, 0.1829, 0.2334]], "relaxed_in": "r²SCAN+rVV10", "starting_structure": "a measured one from the Crystallography Open Database"}, "ground_state": {"method": "r²SCAN+rVV10", "program": "dft", "energy_above_hull_meV_per_atom": 235, "band_gap_eV": 2.23, "magnetic_order": "none"}, "notes_on_the_results": {"notes": ["Spin–orbit coupling doesn't change the gap in r²SCAN on this structure, and so is taken not to change HSE06's.", "The remaining notes are on the crystal's structure and ground state.", "Its volume ends 7% smaller than in the measured structure from which it began. The calculation leaves out thermal and zero-point expansion."]}, "run_times": {"this_property": ["HSE06 single point with band energies (80 atoms, 12 k-points, bands at 7 k-points): 51 s on 32 vCPUs (Intel Xeon).", "r²SCAN single point, 2 runs (80 atoms): 13 s (18 k-points) and 32 s (60 k-points) on 16 vCPUs (Intel Xeon).", "r²SCAN single point with band energies, 2 runs (80 atoms, 18 k-points): 37 s (bands at 83 k-points) and 44 s (bands at 52 k-points) on 16 vCPUs (Intel Xeon).", "r²SCAN+SOC single point with band energies (80 atoms, 18 k-points, with a search for the band edges over many further k-points): 27 s on 16 vCPUs (AMD EPYC).", "Together these used 68 vCPU-minutes.", "Of these, the runs added for a study of the band edges with spin–orbit coupling (methods run: r²SCAN, r²SCAN+SOC) used 41 vCPU-minutes.", "A calculation may also rest on runs that weren't added for it."]}}